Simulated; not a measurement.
{"formula": "LaBi3Te6", "space_group": "P2_1/m", "property": "self-trapping of a carrier as a small polaron", "of": {"carrier": "hole"}, "method": {"name": "r²SCAN+rVV10 supercell at one k-point, searched from several distortions in PBEsol, with the carrier's self-interaction avoided by taking its energy from an orbital of the distorted, neutral cell and its forces from a run with a twentieth of it", "program": "VASP 6.6.1, with our DFT code for the permittivities", "known_error": "In 34 cases in oxides and halides, of which only three were free holes, it agreed with measurement on whether a carrier traps itself."}, "notes": ["Only a few of the crystal's bonds and sites were distorted, so a trap elsewhere isn't ruled out.", "The values leave out spin–orbit coupling.", "The remaining notes are on the crystal's structure and ground state.", "The ground state's band edges weren't searched for again with spin–orbit coupling, so its gap with that may be too wide. The ground state's two gaps alone don't show whether spin–orbit coupling has inverted the bands.", "Without spin–orbit coupling, the gap in r²SCAN+rVV10 of a compound of Pb, Bi or Po can be far wider than the real one, as it is in PbTe and Bi₂Te₃.", "With spin–orbit coupling a gap in r²SCAN+rVV10 is usually too narrow, unless the bands are inverted, so it needn't be nearer the real one than the gap without."], "values": {"trapping_energy_eV": 0.0}, "structure": {"cell": {"a": 13.141, "b": 4.403, "c": 13.132, "beta": 110.34}, "sites": [["La", "2e", 0.1959, 0.25, 0.0437], ["Bi", "2e", 0.3423, 0.25, 0.4501], ["Bi", "2e", 0.6028, 0.25, 0.1483], ["Bi", "2e", 0.9598, 0.25, 0.6953], ["Te", "2e", 0.1217, 0.25, 0.4759], ["Te", "2e", 0.2342, 0.25, 0.8005], ["Te", "2e", 0.5626, 0.25, 0.3862], ["Te", "2e", 0.6011, 0.25, 0.9201], ["Te", "2e", 0.7577, 0.25, 0.7478], ["Te", "2e", 0.9721, 0.25, 0.1081]], "relaxed_in": "r²SCAN+rVV10", "starting_structure": "a calculated one from the Alexandria database"}, "ground_state": {"method": "r²SCAN+rVV10", "program": "our DFT code", "energy_above_hull_meV_per_atom": 27, "magnetic_order": "none"}, "notes_on_the_results": {"notes": ["The supercell has 60 atoms, and its images lie 13.1 Å apart. In that cell, at one mean-value k-point, away from Γ, VASP relaxed six starting distortions with PBEsol, in which none bound the hole, and then the likeliest of them with r²SCAN+rVV10. In r²SCAN+rVV10, at that k-point, the undistorted cell's highest filled orbital is 79% on Te, 15% on Bi and 5% on La, counting only what lies within spheres about the atoms.", "No self-trapped hole was found. From the likeliest starting structure it spread too far to count as localised in both functionals, even when the forces that it exerts on the atoms were artificially increased. So the trapping energy is given as 0. A large polaron, wider than the cell, isn't ruled out.", "A starting distortion around a single atom was calculated for Te and Bi, and for no other element. A lower state may have been missed, since the starting structures covered three of the six sites of Te."]}, "run_times": {"this_property": ["Our DFT code, r²SCAN single point (20 atoms, 18 k-points): 17 s on 4 vCPUs (AMD EPYC).", "Our DFT code, r²SCAN single point (20 atoms, 56 k-points): 16 s on 16 vCPUs (AMD EPYC).", "Our DFT code, r²SCAN single point with band energies, 3 runs (20 atoms, 18 k-points): from 23 s (bands at 37 k-points) to 28 s (bands at 45 k-points) on 16 vCPUs (AMD EPYC), summing to 77 s.", "Our DFT code, r²SCAN DFPT Γ-point phonons, permittivity and Born charges with their ground state (20 atoms, 36 k-points, 256-point k-mesh for the field's response in a reduced basis): 54 min on 16 vCPUs (AMD EPYC).", "Our DFT code, r²SCAN DFPT permittivity and Born charges with their ground state (20 atoms, 140 k-points, further k-points of its own for the field's response): 6.6 min on 16 vCPUs (AMD EPYC)."]}}